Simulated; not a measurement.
{"formula": "Ba2AgZn6Al", "space_group": "C2/m", "property": "optical response and colour of a metal", "method": {"name": "r²SCAN", "program": "dft", "known_error": "In our tests on 21 metals, its reflectance near 633 nm missed the measured one by 4 percentage points in the median, but by 19 to 28 in copper, TiN and AuAl₂, and in an earlier test by 38 in VN."}, "notes": ["The spectrum is that of independent particles, without local fields or spin–orbit coupling. The free electrons' damping isn't calculated, but taken as 0.1 eV. The transitions between bands are smeared by 0.1 eV, and their lifetimes, which would smooth peaks and dips, are left out.", "A reflectance is a flat surface's at normal incidence, and the colour is that of its mirror reflection in daylight. They and ε are means over polarisations. The film is free-standing and has that mean ε, and the sunlight is AM1.5G. The sphere is far smaller than the wavelength, and a value for a range is a mean over photon energy.", "The lowest plasmon is taken as the first energy at which ε₁ rises through zero with an ε₂ under 2, or under 5 if that zero is sharp. The strongest peak of energy loss can lie far higher. Over 8 eV ε₁ often grazes zero, so the plasmon can be many eV wide, and another zero could have counted. Its energy hasn't been tested against measurement."], "values": {"unscreened_plasma_energy_of_free_electrons_eV": 3.19, "least_unscreened_plasma_energy_over_polarisations_eV": 2.47, "polarisation_of_plasmon_and_onset": "in the direction in which the crystal conducts best", "lowest_plasmon_eV": 10.22, "interband_onset_eV": null, "reflectance_percent": {"450 nm": 56, "550 nm": 61, "633 nm": 69, "650 nm": 70}, "permittivity_at_633_nm": {"ε1": -13, "ε2": 17}, "interband_ε2": {"0.5 eV": 80, "0.75 eV": 55, "1 eV": 46, "1.25 eV": 36, "1.5 eV": 31, "2 eV": 16, "3 eV": 12, "5 eV": 3.7}, "plasmonic_quality_−ε1/ε2_at_633_nm": 0.78, "colour_CIELAB": {"L*": 83, "a*": 4, "b*": 5, "C*": 6}, "sunlight_absorbed_by_an_opaque_piece_percent": 35, "daylight_through_a_10_nm_film_percent": 29, "width_of_hyperbolic_range_eV": 0.0, "absorption_of_a_small_sphere_in_water_um2_per_um3": {"400 to 700 nm": 19, "700 to 1350 nm": 4.2}, "mean_interband_ε2_from_800_to_2500_nm": 47}, "structure": {"cell": {"a": 12.452, "b": 6.056, "c": 7.932, "beta": 129.27}, "sites": [["Ba", "4i", 0.2443, 0, 0.8378], ["Ag", "2a", 0, 0, 0], ["Zn", "4i", 0.2496, 0, 0.3638], ["Zn", "8j", 0.0686, 0.2572, 0.3131], ["Al", "2d", 0, 0.5, 0.5]], "relaxed_in": "r²SCAN", "starting_structure": "a calculated one from the Alexandria database"}, "ground_state": {"method": "r²SCAN", "program": "dft", "energy_above_hull_meV_per_atom": 86, "magnetic_order": "none"}, "notes_on_the_results": {"notes": ["The free electrons' plasma energy is 3.19 eV (3.5 nearly perpendicular to the bc plane, 3.4 along b and 2.5 at 5° from c). The plasmon is given for light polarised in the direction in which the crystal conducts best. With the transitions between bands, the lowest plasmon lies at 10.22 eV, where that polarisation's ε₁ rises through zero and ε₂, with the free electrons' part, is 0.71.", "For light polarised in the direction in which the crystal conducts best, the ε₂ of the transitions between bands is already over 1 at 0.3 eV, the lowest energy that is looked at, so no onset is given. A clear window, in which it stays under 1 just above the plasmon, is looked for only where the plasmon lies under 5 eV.", "At 633 nm, by axis, ε is −19 + 18i at 24° from c, −13 + 16i along b and −8.6 + 17i at 63° from a. Depending on the polarisation, the reflectance runs from 63 to 75%, a contrast of 12 points.", "The absorption of a small sphere of it in water has no strong, clear peak between 0.5 and 5 eV, but rises to 144 μm² per μm³ by 5 eV. The sphere's plasmon needs ε₁ near −3.5 and a small ε₂.", "From 0.3 eV, the lowest energy that is looked at, to 1.02 eV, ε₁ is negative for one polarisation and positive for another. But to count as hyperbolic it has to be larger in size than ε₂ in both, and no such range is 0.05 eV wide. Within that stretch it comes nearest at 0.42 eV, where ε is −38 + 104i at 50° from a and 24 + 89i at 11° from c."]}, "run_times": {"this_property": ["r²SCAN single point with independent-particle optics (10 atoms, 288 k-points, 144-point k-mesh for the optics, 133 bands, k·p interpolation between the k-points): 32 s on 16 vCPUs (AMD EPYC)."]}}